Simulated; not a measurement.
{"formula": "Bi12SiO20", "space_group": "I23", "property": "the elastic constants, and the bulk, shear and Young's moduli, in HSE06", "method": {"name": "small strains in HSE06, starting from the crystal as relaxed in HSE06", "program": "dft", "run_in": "HSE06", "as_run": ["The DFT code strained the relaxed crystal in HSE06. Its stresses are corrected for a coarse k-mesh by runs of r²SCAN."], "in_general": "The crystal is relaxed in HSE06, with D3 dispersion if its ground state is in HSE06+D3 or has layers, chains or molecules, and strained slightly along each independent direction, in its magnetic order. Each cell's atoms are relaxed on a coarse k-mesh, and r²SCAN's change of stress on a fine one corrects for that, except in magnetic, correlated or nearly gapless insulators. The moduli are Hill's means at 0 K. The DFT code relaxes the crystal and each strained cell's atoms, and gives the stresses. Our own scripts combine them and fit the constants."}, "notes": ["The DFT code strained the relaxed crystal in HSE06. Its stresses are corrected for a coarse k-mesh by runs of r²SCAN."], "values": {"bulk_modulus_in_HSE06_in_GPa": 57, "shear_modulus_in_HSE06_in_GPa": 25, "Young's_modulus_in_HSE06_in_GPa": 65}, "structure": {"cell": {"a": 10.168}, "sites": [["Bi", "24f", 0.0175, 0.1762, 0.3174], ["Si", "2a", 0, 0, 0], ["O", "8c", 0.196, 0.196, 0.196], ["O", "8c", 0.4063, 0.4063, 0.4063], ["O", "24f", 0.0142, 0.366, 0.7463]], "relaxed_in": "HSE06", "starting_structure": "a measured one from the Crystallography Open Database"}, "notes_on_the_results": {"notes": ["Elastic constants in GPa (atoms relaxed under strains of about 1%): C₁₁ = 118, C₁₂ = 26.7, C₄₄ = 16.2.", "A polycrystal, by Hill's mean: bulk modulus 57.2 GPa, shear modulus 25.0 GPa, Young's modulus 65.4 GPa, Poisson's ratio 0.31.", "Held at HSE06's lattice and not its own, and with its atoms relaxed, r²SCAN gives a bulk modulus of 61.2 GPa and a shear modulus of 29.6 GPa."]}, "run_times": {"this_calculation": ["r²SCAN relaxation in a fixed cell for the elastic constants, 3 runs (33 atoms, 32 k-points): from 1.7 min (9 steps) to 2.2 min (7 steps) on 16 vCPUs (AMD EPYC), summing to 5.6 min.", "HSE06 relaxation in a fixed cell for the elastic constants, 2 runs (33 atoms, 2×2×2 k-mesh, 8 steps): 8.7 to 13 min each on 16 vCPUs.", "r²SCAN single point for the elastic constants, 2 runs (33 atoms, 2×2×2 k-mesh): 13 to 32 s each on 4 vCPUs.", "r²SCAN single point for the elastic constants, 2 runs (33 atoms, 32 k-points): 10 to 16 s each on 16 vCPUs.", "Together these used 7.3 vCPU-hours."]}}